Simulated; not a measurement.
{"formula": "YBiO4", "space_group": "P2_1/c", "property": "relaxed structure and formation energy", "method": {"name": "r²SCAN", "program": "dft", "known_error": "On oxides and halides in our tests, it missed measured formation enthalpies by 0.07 eV per atom and volumes by 1% on average. Its competing phases and elements may have used one too. Put on one zero, their energies agreed within 0.13 meV per atom in nine of ten, but about one magnetic run in fifty ended in another state."}, "notes": ["A learned potential took the relaxation's first steps, and DFT finished it. No distortion of lower symmetry was looked for, except any that an order of spins or orbitals brings, so the crystal may be unstable against one.", "The values with spin–orbit coupling rest on a further run, with no atom moved. All the others leave it out. In our tests on four compounds of Pb, formation energies lay 0.12 eV per atom below measured enthalpies on average without the coupling, and 0.03 below with it.", "The hull is built from a list of measured and predicted phases of these elements, in the same method. Most of those were relaxed by a learned potential and then loosely by DFT, which in a few left the potential's cell as it was.", "In our tests the cohesive energies of 22 transition metals missed by 0.4 eV per atom on average, and a compound carries its elements' errors in proportion.", "Without spin–orbit coupling, which lowers free atoms of Tl, Pb, Bi and Po, the cohesive energy is too high.", "A label such as O1 counts that element's sites, in the structure's order.", "The formation energy is relative to hcp Y (ferromagnetic in r²SCAN, unlike the real metal; the moments lower that metal by about 40 meV per Y atom), rhombohedral Bi and O₂ molecules.", "The gap in r²SCAN is typically 20 to 30% too narrow, by our tests."], "values": {"formation_energy_eV_per_atom": -2.207, "energy_above_hull_meV_per_atom": 0, "cohesive_energy_eV_per_atom": 5.17, "band_gap_eV": 1.39, "gap_is_direct": false, "least_direct_gap_eV": 1.43, "density_g_per_cm3": 7.46, "volume_Å3_per_atom": 13.42, "magnetic_order": "none", "formation_energy_with_spin_orbit_eV_per_atom": -2.129, "band_gap_with_spin_orbit_eV": 1.41, "least_direct_gap_with_spin_orbit_eV": 1.46, "dimensions_of_bonding": 3, "is_polar": false, "nearest_neighbours_Å": {"Bi–O": 2.06, "Y–O": 2.23}, "neighbours": {"Y": "8 O at 2.23 to 2.73 Å", "Bi": "6 O at 2.06 to 2.14 Å [BiO₆ octahedron, angles 76 to 104°]", "O1": "1 Bi at 2.14 Å and 3 Y (1 at 2.23, 1 at 2.26 and 1 at 2.55 Å)", "O2": "1 Bi at 2.06 Å and 3 Y (1 at 2.26, 1 at 2.48 and 1 at 2.73 Å)", "O3": "2 Bi at 2.09 and 2.14 Å and 1 Y at 2.32 Å", "O4": "2 Bi at 2.10 and 2.14 Å (125° apart) and 1 Y at 2.48 Å"}, "shortest_distances_of_other_pairs_Å": {"Y–Bi": 3.59, "Bi–Bi": 3.77, "Y–Y": 3.82}, "lowest_mixture_of_other_formulas": [{"formula": "Y3BiO7", "space_group": "P-1", "share_of_atoms": 0.611, "formation_energy_eV_per_atom": -2.997, "structure_is_by_analogy": true}, {"formula": "BiO2", "space_group": "C2/c", "share_of_atoms": 0.333, "formation_energy_eV_per_atom": -1.1, "structure_is_from": "the Materials Project"}, {"formula": "O2", "space_group": "C2/m", "share_of_atoms": 0.056, "formation_energy_eV_per_atom": -0.028, "structure_is_from": "the Materials Project"}], "energy_above_that_mixture_meV_per_atom": -7}, "structure": {"cell": {"a": 7.716, "b": 5.446, "c": 7.712, "beta": 96.36}, "sites": [["Y", "4e", 0.1343, 0.2315, 0.3858], ["Bi", "4e", 0.3389, 0.7275, 0.1795], ["O", "4e", 0.1085, 0.5074, 0.1663], ["O", "4e", 0.1623, 0.0037, 0.112], ["O", "4e", 0.3296, 0.5941, 0.9249], ["O", "4e", 0.419, 0.0986, 0.8215]], "relaxed_in": "r²SCAN", "before_relaxation": {"source": "a calculated one from the Alexandria database", "space_group": "P2_1/c", "cell": {"a": 7.84, "b": 5.51, "c": 7.833, "beta": 96.39}, "sites": [["Y", "4e", 0.1336, 0.2318, 0.3844], ["Bi", "4e", 0.339, 0.7283, 0.1783], ["O", "4e", 0.1072, 0.5075, 0.1665], ["O", "4e", 0.1604, 0.0067, 0.1114], ["O", "4e", 0.327, 0.5902, 0.9233], ["O", "4e", 0.4165, 0.0996, 0.8218]]}}, "notes_on_the_results": {"notes": ["Through its 8 O, Y shares edges with 6 Y and 4 Bi, and corners with 2 Bi. Through its 6 O, Bi shares edges with 4 Y, and corners with 2 Y and 4 Bi (Bi–O–Bi 125 to 132°).", "Another structure of this formula, one built by analogy with a form of YTaO₄, in space group P2/c, is level with the crystal, and its volume is about 2% smaller.", "The relaxed crystal is itself among the listed phases, one built by analogy with a form of PrBiO₄.", "No moments survive from a start with parallel spins.", "The band gap is indirect, from a point near k = (0.33, 0, 0.25) to Γ. The least direct gap lies at Γ. Here k is in the reciprocal axes of the conventional cell."]}, "run_times": {"relaxation_and_ground_state": ["The learned potential PET-MAD, first guess at the structure, which DFT may not use (24 atoms): 14 s on 4 vCPUs (AMD EPYC).", "r²SCAN single point, 2 runs (24 atoms): 12 s (24 k-points) and 24 s (32 k-points, spin-polarised) on 4 vCPUs (AMD EPYC).", "r²SCAN single point (24 atoms, 120 k-points): 12 s on 16 vCPUs (AMD EPYC).", "r²SCAN relaxation (24 atoms, 32 k-points, 6 steps): 12 s on 16 vCPUs (AMD EPYC).", "r²SCAN single point with band energies (24 atoms, 32 k-points, bands at 89 k-points): 12 s on 16 vCPUs (AMD EPYC).", "r²SCAN single point with band energies (24 atoms, 32 k-points, bands at 15 k-points): 15 s on 4 vCPUs (AMD EPYC).", "r²SCAN+SOC single point with band energies (24 atoms, 24 k-points, bands at 13 k-points): 27 s on 16 vCPUs (AMD EPYC).", "Together these used 21 vCPU-minutes."]}}